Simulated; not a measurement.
{"formula": "Sc3In3ZrSe8", "space_group": "R-3m", "property": "point defect", "of": {"defect": "Nb on Zr's site"}, "method": {"name": "r²SCAN+rVV10 supercell at one k-point, searched from several starting structures in PBEsol, corrected for its size, and set against HSE06's band edges", "program": "VASP 6.6.1, with our DFT code for the band edges and the permittivity, and pydefect 0.10.1 for the correction", "known_error": "Twenty donors' levels were 0.15 eV from measured ones on average, but the seven deeper than 0.1 eV were 0.4 off and the worst 1.4; formation energies were 0.5 eV off for Schottky and Frenkel pairs, nearly all in halides, and a like calculation of neutral oxygen vacancies was 0.8 eV off; those tests had no host whose gap r²SCAN closes."}, "notes": ["Charges from +1 to −3 were calculated, in a supercell of 60 atoms whose images lie 11.7 Å apart. There, at one mean-value k-point, away from Γ, VASP relaxed 21 defect structures with PBEsol, and then, with r²SCAN+rVV10, the best at each charge that the defect held. A relaxation stops, often at its first step in the second functional, once it is predicted to gain under 4 meV more in the first or 8 meV in the second, and that gain is counted. One that runs out of steps may have up to 50 meV left. The size correction (after Kumagai and Oba) uses a static permittivity of 26 to 39 by axis, from our DFT code's perturbation theory with r²SCAN. That functional gives this crystal next to no gap, so the permittivity is a rough one, from a coarse k-mesh that avoids the points of high symmetry, and with the response to a field in HSE06."], "caution": "Some of these results are doubtful; see the notes after them.", "values": {"host_band_gap_eV": 0.29, "stable_charges": [0, -1, -2], "further_charges_may_be_stable": true, "transition_levels": [{"charges": "0/-1", "above_valence_band_eV": null, "below_conduction_band_eV": null}, {"charges": "-1/-2", "above_valence_band_eV": 0.2, "below_conduction_band_eV": 0.1}], "formation_energy_with_fermi_level_at_valence_band_top_eV": {"0": null, "-1": 1.03, "-2": 1.23}, "formation_energy_with_fermi_level_in_mid_gap_eV": 0.89, "growth_for_these_energies": {"favours_the_defect": "most", "chemical_potentials_from_elements_at_0_K_eV": {"Nb": -0.77, "Zr": -2.09}, "in_equilibrium_with": ["the phases into which the crystal would decompose, in its place", "elemental In", "solid InSe from the Materials Project", "solid Sc₂Se₃ from the Materials Project", "solid ZrSe₂ from the Materials Project", "solid ScNb₃Se₆ (structure by analogy)"]}, "unpaired_electrons": {"-1": 2, "-2": 3}}, "structure": {"cell": {"a": 7.719, "c": 22.773}, "sites": [["Sc", "9d", 0.5, 0, 0.5], ["In", "9e", 0.5, 0, 0], ["Zr", "3b", 0, 0, 0.5], ["Se", "6c", 0, 0, 0.2335], ["Se", "18h", 0.1662, 0.8338, 0.568]], "relaxed_in": "r²SCAN+rVV10", "starting_structure": "a calculated one from the Alexandria database"}, "ground_state": {"method": "r²SCAN+rVV10", "program": "our DFT code", "energy_above_hull_meV_per_atom": 26, "magnetic_order": "none"}, "notes_on_the_results": {"notes": ["Aligned by the mean electrostatic potential, HSE06's valence-band top lies 0.07 eV below r²SCAN+rVV10's, and its conduction-band bottom 0.24 eV above r²SCAN+rVV10's, whose bands overlap by 0.02 eV with the supercell's settings. Since its bands meet or nearly do, r²SCAN+rVV10's edges needn't be the same states as HSE06's, so whatever rests on them is rough. Unless it is said below, a deep level stays put while those edges move, so its depth changes by that edge's shift.", "The level (0/−1) isn't given: a further hole may well be held like the one before it, but this method can't show how deeply. It isn't known whether the defect can turn positive.", "At a charge of −1, with two unpaired electrons and 84% of the atoms' spin on one Nb, it has 6 Se at 2.73 Å, where Zr had 6 Se at 2.71 Å. At a charge of −2, with three unpaired electrons and 78% of the atoms' spin on one Nb, it has 6 Se at 2.76 Å, where Zr had 6 Se at 2.71 Å.", "These energies put the crystal 26 meV per atom above its competing phases of other formulas, which is within the functional's error, so it is taken as level with them, which narrows the chemical potentials' range or fixes them.", "Where Nb has a partly filled d or f shell, its levels are less sure, since r²SCAN misplaces such a shell. At a charge of −3 a state with two unpaired electrons lay lowest in PBEsol, but had some of its charge in a band. So the one that was kept, with no unpaired electrons, may be an excited state, and that charge more stable than it seems. That near the conduction-band bottom, and at so high a charge, (−1/−2) may not lie in the gap at all, given the error of the correction for the cell's size.", "These further numbers aren't settled. By r²SCAN+rVV10's own states, at +1, 0, −1, −2 and −3, (0/−1) lies 0.14 eV inside the valence band.", "These numbers aren't settled, and are only for information. With the Fermi level at the valence-band top, the formation energy came out at 1.03 eV or less at a charge of 0 and 2.78 eV at −3. A bound isn't a run's energy, but that of the next charge with a weakly bound carrier added.", "With the Fermi level at the valence-band top, the formation energy is 1.59 eV at a charge of +1. By these runs that charge is never stable, and in a larger cell the defect may not keep it.", "The level (−1/−2) lies inside r²SCAN's own conduction band, and would leave the gap if it moved with that edge to HSE06's. Each charge's spin was chosen at a k-point that splits degenerate levels, and in PBEsol unless another came close there, so a higher one may be the true one. Only the nearest neighbours are listed, so longer bonds may be left out.", "The remaining notes are on the crystal's structure and ground state.", "The ground state's bands, in r²SCAN+rVV10, touch or overlap only slightly, and that functional can close a real gap."]}, "run_times": {"this_property": ["Our DFT code, r²SCAN single point, 2 runs (15 atoms): 10 s (25 k-points) and 17 s (100 k-points) on 4 vCPUs (AMD EPYC).", "Our DFT code, r²SCAN single point (15 atoms, 245 k-points): 9 s on 16 vCPUs (AMD EPYC).", "Our DFT code, r²SCAN single point with band energies, 2 runs (15 atoms, 4×4×4 k-mesh): 11 s (bands at 51 k-points) and 30 s (bands at 249 k-points) on 16 vCPUs (AMD EPYC).", "Our DFT code, r²SCAN single point with band energies, 2 runs (15 atoms, 4×4×4 k-mesh): 16 s (bands at 7 k-points) and 23 s (bands at 17 k-points) on 4 vCPUs (AMD EPYC).", "Our DFT code, HSE06 single point with band energies, 2 runs (15 atoms, 50 k-points): 2.0 min (bands at 1 k-point) and 4.1 min (bands at 3 k-points) on 16 vCPUs.", "Our DFT code, r²SCAN single point with band energies (15 atoms, 4×4×4 k-mesh, bands at 4 k-points): 20 s on 4 vCPUs (Intel Xeon).", "Our DFT code, r²SCAN DFPT permittivity and Born charges with their ground state (15 atoms, 25 k-points): 6.4 min on 16 vCPUs (Intel Xeon).", "Our DFT code, HSE06 DFPT permittivity and Born charges with their ground state (15 atoms, 25 k-points): 63 min on 32 vCPUs (Intel Xeon).", "Our DFT code, r²SCAN DFPT Γ-point phonons with their ground state (15 atoms, 25 k-points): 32 min on 16 vCPUs (Intel Xeon).", "pydefect, finite-size charge corrections, 24 runs: 2 to 4 s each on 4 vCPUs, summing to 59 s.", "Its runs, timed or not, include those on the perfect crystal, and any on an element, but not those behind its hull of competing phases."]}}